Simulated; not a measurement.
{"formula": "Y2TaIr4Ga3", "space_group": "P-4m2", "property": "relaxed structure and formation energy", "method": {"name": "r²SCAN", "program": "dft", "known_error": "On alloys and other crystals with few anions or none in our tests, it missed measured formation enthalpies by 0.05 eV per atom and volumes by 1.5% on average. Its competing phases and elements may have used any of our builds. Put on one zero, their energies agreed within 0.13 meV per atom in nine of ten, but about one magnetic run in fifty ended in another state."}, "notes": ["A learned potential took the relaxation's first steps, and DFT finished it. No distortion of lower symmetry was looked for, except any that an order of spins or orbitals brings, so the crystal may be unstable against one.", "The values with spin–orbit coupling rest on a further run, with no atom moved. All the others leave it out.", "The hull is built from a list of measured and predicted phases of these elements, in the same method. Most of those were relaxed by a learned potential and then loosely by DFT, which in a few left the potential's cell as it was.", "In our tests the cohesive energies of 22 transition metals missed by 0.4 eV per atom on average, and a compound carries its elements' errors in proportion.", "The states at the Fermi level are averaged over about 0.1 eV.", "A label such as Ir1 counts that element's sites, in the structure's order.", "Our list of phases has no other structure of this formula, so none was compared."], "structure": {"cell": {"a": 4.163, "c": 10.635}, "sites": [["Y", "2g", 0, 0.5, 0.2782], ["Ta", "1a", 0, 0, 0], ["Ir", "1c", 0.5, 0.5, 0.5], ["Ir", "1d", 0, 0, 0.5], ["Ir", "2g", 0, 0.5, 0.86], ["Ga", "1b", 0.5, 0.5, 0], ["Ga", "2g", 0, 0.5, 0.6262]], "relaxed_in": "r²SCAN", "before_relaxation": {"source": "a calculated one from the Alexandria database", "space_group": "P-4m2", "cell": {"a": 4.193, "c": 10.708}, "sites": [["Y", "2g", 0, 0.5, 0.2751], ["Ta", "1a", 0, 0, 0], ["Ir", "1c", 0.5, 0.5, 0.5], ["Ir", "1d", 0, 0, 0.5], ["Ir", "2g", 0, 0.5, 0.8602], ["Ga", "1b", 0.5, 0.5, 0], ["Ga", "2g", 0, 0.5, 0.627]]}}, "values": {"formation_energy_eV_per_atom": -0.786, "energy_above_hull_meV_per_atom": 60, "cohesive_energy_eV_per_atom": 6.11, "band_gap_eV": 0.0, "states_at_fermi_level_per_eV_per_atom": 0.55, "unenhanced_sommerfeld_coefficient_mJ_per_K2_per_mol_of_atoms": 1.29, "density_g_per_cm3": 12.04, "volume_Å3_per_atom": 18.43, "magnetic_order": "none", "formation_energy_with_spin_orbit_eV_per_atom": -0.78, "band_gap_with_spin_orbit_eV": 0.0, "states_at_fermi_level_with_spin_orbit_per_eV_per_atom": 0.55, "dimensions_of_bonding": 3, "is_polar": false, "nearest_neighbours_Å": {"Ir–Ga": 2.48, "Ta–Ir": 2.56, "Y–Ga": 3.11}, "neighbours": {"Y": "7 Ga (4 at 3.11, 2 at 3.62 and 1 at 3.70 Å), 8 Ir (4 at 3.15 and 4 at 3.29 Å) and 2 Ta at 3.62 Å", "Ta": "4 Ir at 2.56 Å, 4 Ga at 2.94 Å and 4 Y at 3.62 Å [distorted cuboctahedron]", "Ir1 and Ir2": "4 Ga at 2.48 Å, 4 Ir at 2.94 Å and 4 Y at 3.15 Å [distorted cuboctahedron]", "Ir3": "3 Ga (1 at 2.49 and 2 at 2.56 Å), 2 Ta at 2.56 Å and 4 Y at 3.29 Å", "Ga1": "4 Ir at 2.56 Å, 4 Ta at 2.94 Å and 4 Y at 3.62 Å [distorted cuboctahedron]", "Ga2": "5 Ir (4 at 2.48 and 1 at 2.49 Å) and 4 Y at 3.11 Å"}, "shortest_distances_of_other_pairs_Å": {"Ga–Ga": 3.98}, "lowest_mixture_of_other_formulas": [{"formula": "YIrGa", "space_group": "Pnma", "share_of_atoms": 0.4, "formation_energy_eV_per_atom": -0.944, "structure_is_from": "the Materials Project"}, {"formula": "Y2Ir3Ga5", "space_group": "Ibam", "share_of_atoms": 0.333, "formation_energy_eV_per_atom": -0.843, "structure_is_from": "Alexandria"}, {"formula": "TaIr2", "space_group": "I4_1/amd", "share_of_atoms": 0.2, "formation_energy_eV_per_atom": -0.723, "structure_is_from": "our own calculations"}, {"formula": "TaIr", "space_group": "Cmcm", "share_of_atoms": 0.067, "formation_energy_eV_per_atom": -0.652, "structure_is_by_analogy": true}], "energy_above_that_mixture_meV_per_atom": 60}, "notes_on_the_results": {"notes": ["The formation energy is relative to hcp Y (ferromagnetic in r²SCAN, unlike the real metal; the moments lower that metal by about 40 meV per Y atom), bcc Ta, fcc Ir and α-Ga.", "The TaIr in the mixture lies 11 meV per atom below a measured form, which is in space group Pmma (COD 1523600).", "No lower state came from starting with parallel spins."]}, "run_times": {"relaxation_and_ground_state": ["The learned potential PET-MAD, first guess at the structure, which DFT may not use (10 atoms): 12 s on 4 vCPUs (AMD EPYC).", "r²SCAN single point, 5 runs (10 atoms): from 11 s (196 k-points, spin-polarised, light settings) to 46 s (486 k-points) on 4 vCPUs, summing to 2.2 min.", "r²SCAN relaxation (10 atoms, 196 k-points, 4 steps): 14 s on 4 vCPUs (AMD EPYC).", "r²SCAN single point with band energies (10 atoms, 256 k-points, bands at 126 k-points): 15 s on 16 vCPUs (Intel Xeon).", "r²SCAN single point with density of states (10 atoms, 147 k-points, 1,176-point k-mesh for the density of states): 53 s on 4 vCPUs (Intel Xeon).", "r²SCAN+SOC single point with density of states (10 atoms, 147 k-points, 1,176-point k-mesh for the density of states): 19 s on 16 vCPUs (AMD EPYC).", "Together these used 23 vCPU-minutes."]}}